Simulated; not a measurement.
{"formula": "HfPdSn", "space_group": "F-43m", "property": "Seebeck coefficient against doping and temperature", "of": {"carriers": "electrons"}, "method": {"name": "Boltzmann equation at a constant relaxation time, on r²SCAN's bands with spin–orbit coupling", "program": "The DFT code and BoltzTraP2 26.3.1", "known_error": "In our tests on 18 doped crystals with gaps under 1 eV in r²SCAN, it missed 76 measured coefficients by 24 μV/K in the median, and nine in ten by under 100."}, "notes": ["BoltzTraP2 interpolated the bands from 167 k-points that symmetry leaves distinct, and misses further points near the edges by about 2 meV.", "In an intermetallic compound of a transition metal, HSE06 can make the gap far too wide.", "The undoped values hang on the gap, and the coefficient above all on the assumption that electrons and holes have the same relaxation time. At 300 K they hold only for a perfect crystal, since a real one's defects can outnumber so few carriers.", "Each mass is that of one parabolic band with as many electrons and the same conductivity or Seebeck coefficient. Those are of the electrons alone, and count the undoped crystal's own among them.", "While one sign of carrier conducts, the coefficient depends on how the relaxation time changes with energy, and not on its length. The second set of values has scattering in proportion to the density of states, which in doped crystals missed measurements by more, nearly always falling short, and sometimes had the wrong sign.", "The highest power factor is sought among the dopings of 10¹⁷ to 10²¹ per cm³ that give the coefficient the carriers' own sign, and leave the Fermi level within 0.5 eV of the gap.", "Doping only moves the Fermi level in the static crystal's bands, which is crude at 10²¹ per cm³. Phonon drag and polarons are left out, and whether the crystal can be so doped or so heated isn't calculated.", "The remaining notes are on the crystal's structure and ground state.", "In an intermetallic compound, boride, carbide or silicide of a transition metal, the gap in r²SCAN can be too wide as well as too narrow."], "caution": "Some of these results are doubtful; see the notes after them.", "values": {"net_doping_per_cm3": [1e+18, 1e+19, 1e+20, 1e+21], "seebeck_coefficient_microvolt_per_K": {"300 K": [-538, -341, -158, -44], "600 K": [-186, -404, -239, -85], "900 K": [-46, -154, -276, -120]}, "seebeck_coefficient_with_scattering_by_density_of_states_microvolt_per_K": {"300 K": [-488, -293, -119, -25], "600 K": [-252, -363, -192, -51], "900 K": [-104, -184, -229, -77]}, "conductivity_over_relaxation_time_1e18_per_ohm_m_s": {"300 K": [0.052, 0.52, 5.1, 46], "600 K": [0.16, 0.52, 4.9, 45], "900 K": [1.2, 1.3, 4.9, 44]}, "undoped_seebeck_coefficient_microvolt_per_K": {"300 K": -107, "600 K": -50, "900 K": -33}, "undoped_seebeck_coefficient_with_scattering_by_density_of_states_microvolt_per_K": {"300 K": -319, "600 K": -148, "900 K": -94}, "undoped_conductivity_over_relaxation_time_1e18_per_ohm_m_s": {"300 K": 0.00061, "600 K": 0.15, "900 K": 1.2}, "undoped_carriers_of_each_sign_per_cm3": {"300 K": 6600000000000000.0, "600 K": 1.7e+18, "900 K": 1.4e+19}, "fermi_level_above_the_conduction_band_bottom_eV": {"300 K": [-0.1, -0.04, 0.04, 0.24], "600 K": [-0.21, -0.13, 0.0, 0.23], "900 K": [-0.22, -0.19, -0.06, 0.21]}, "conductivity_mass_in_electron_masses": {"300 K": [0.54, 0.54, 0.55, 0.62], "600 K": [0.57, 0.57, 0.58, 0.63], "900 K": [0.59, 0.59, 0.6, 0.64]}, "seebeck_mass_in_electron_masses": {"300 K": [1.4, 1.4, 1.4, 1.5], "600 K": [1.4, 1.4, 1.4, 1.5], "900 K": [1.5, 1.5, 1.5, 1.5]}, "highest_power_factor_over_relaxation_time_1e10_W_per_m_K2_s": {"300 K": 13, "600 K": 36, "900 K": 63}, "doping_at_that_power_factor_per_cm3": {"300 K": 1e+20, "600 K": 4e+20, "900 K": 8e+20}, "seebeck_coefficient_at_that_power_factor_microvolt_per_K": {"300 K": -135, "600 K": -135, "900 K": -136}, "gap_of_these_bands_eV": 0.47}, "structure": {"cell": {"a": 6.323}, "sites": [["Hf", "4a", 0, 0, 0], ["Pd", "4c", 0.25, 0.25, 0.25], ["Sn", "4b", 0.5, 0.5, 0.5]], "relaxed_in": "r²SCAN", "starting_structure": "a measured one from the Crystallography Open Database"}, "ground_state": {"method": "r²SCAN", "program": "dft", "energy_above_hull_meV_per_atom": 0, "magnetic_order": "none"}, "notes_on_the_results": {"notes": ["The undoped crystal's own electrons and holes change the coefficient by 10 μV/K or more up to 10¹⁹ per cm³ at 600 K and up to 10²⁰ at 900 K, and the second set's often at heavier doping and lower temperature too. Those values hang on the gap, and on giving electrons and holes the same relaxation time. HSE06 gives these bands a gap of 0.57 eV.", "The bands have a gap of 0.47 eV, against a gap of 0.48 eV without spin–orbit coupling.", "Within 0.3 eV of their bottom, the conduction bands have minima at X (3 valleys). Valleys with a barrier of under 15 meV between them count as one."]}, "run_times": {"this_property": ["r²SCAN+SOC single point with band energies, 4 runs (3 atoms, 7×7×7 k-mesh): from 8 s (bands at 5 k-points) to 22 s (bands at 87 k-points) on 4 vCPUs (AMD EPYC), summing to 62 s.", "BoltzTraP2, band interpolation and Boltzmann transport (3 atoms, 10 bands, 167 irreducible k-points): 22 s on 4 vCPUs (AMD EPYC).", "BoltzTraP2, band interpolation and search for valleys (3 atoms, 10 bands, 167 irreducible k-points): 28 s on 4 vCPUs (AMD EPYC).", "Together these used 7.5 vCPU-minutes."]}}